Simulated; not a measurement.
{"fragment": "Hf(N(CH3)2)3", "formula": "HfC6H18N3", "face": "HfN(100)", "about": "Part of a network of reactions for the thermal atomic layer deposition of HfN on itself. The slab was cut from the crystal at rev-vdW-DF2's lattice (a = 4.529 Å), and is 6.9 Å thick, with its lowest 50% of atoms held and Hf and N outermost. In rev-vdW-DF2 it had the lowest surface energy of 6 endings with the film's own formula, of 6 low-index faces that aren't polar, each in its smallest cell. In rev-vdW-DF2's tests of this slab with Cl, CO and an adatom, a finer k-mesh than the energies' moved an energy of adsorption by up to 0.02 eV (1.1%), a wider cell (where the site was the same) by 0.01 eV (0.6%), and more held layers by 0.07 eV (3.0%), where the percentages are of those energies' mean size. Its low work function can bring the program's warning of density in the vacuum, but 7.5 Å more vacuum moved the energies of NH₃, NH₂ and Br by at most 0.001 eV (0.1% of their binding). Vibrations are taken on a rigid slab, so by the reduced mass the stretch of a bond to one of its N, other than H's, can be a quarter or more too low.", "method": "Plane-wave PAW DFT. rev-vdW-DF2 made the structures and vibrations, from starts that learned potentials proposed, and r²SCAN+rVV10, optB88-vdW and RPBE are single points on those structures. optB88-vdW is close kin to rev-vdW-DF2, so their agreement shows little, and RPBE has no dispersion, so it binds large fragments too weakly. A star marks what is adsorbed. Each fragment is alone in its cell on a clean face, where a film that grows is crowded and rough. Energies are electronic, with no zero-point energy unless they say so. The slab is Hf60N60, with its lowest 60 atoms held, in a cell of 1.54 nm² by 25 Å, with a dipole correction. Its k-mesh is 2×2 shifted for structures and 3×3 shifted for energies, which are extrapolated from a Gaussian smearing of 0.2 eV. Each energy had a search for lower electronic states. rev-vdW-DF2's also tested for a magnet, and the other methods have spin only where it found one. Free molecules and solids were relaxed in rev-vdW-DF2 too, in cells and meshes of their own, and each method has one cutoff for them and the slab. Atoms count as bonded within 1.22 times the sum of their covalent radii plus 0.1 Å, and hollows of different stacking aren't told apart. Wavenumbers are with the slab held still, so by the reduced mass the stretch of a bond to one of its atoms is too low, by up to about half where that atom is much the lighter.", "search": "The learned potential PET-MAD relaxed 112 starts, which were made by docking it at random sites. It then tried 96 changes to the lowest. Another learned potential relaxed 144 more starts. DFT relaxed 4 of the proposed structures.", "known_errors": ["Against 9 binding energies of H, O and small molecules on Ru, Rh and Ir, derived from measurements, the mean absolute error was 0.33 eV (29% of the mean size) in rev-vdW-DF2, 0.49 (43%) in r²SCAN+rVV10, 0.33 (29%) in optB88-vdW and 0.29 (25%) in RPBE. In rev-vdW-DF2, all of them were too strong. RPBE's error is mostly that of NH₃ and two alkanes, which it binds too weakly or not at all. In rev-vdW-DF2, 7 differences between them of over 0.2 eV (0.61 on average) were 25% off, and 100% had the right sign. So rev-vdW-DF2 missed our pass mark (0.2 eV and 25%, with differences under 50% off and 85% right in sign). Trends between faces are barely tested. No measured case had a halogen, a precursor or a large ligand, or was on Mo or a compound.", "In all 26 whole reactions that were checked against tabulated enthalpies (of metal halides, carbonyls and RuO₄), all four methods put the way from the gaseous precursor to the film too far uphill, by a mean 1.6 to 1.9 eV a molecule (47% to 57% of the mean size). Their spread doesn't show this error, and how it's shared among the steps is unknown.", "A random 75 early fragments were searched again, about three times as hard and from another seed. In rev-vdW-DF2 that found a state over 0.1 eV lower (3% of a mean formation energy) in 6 of them, by at most 0.8 eV. The larger ones among them had had about 50 to 65 starts on PET-MAD, where later ones have 112."], "formation_energy_eV": {"reaction": "Hf(solid) + 6 CH4(g) + 3 NH3(g) → Hf(N(CH3)2)3* + 7.5 H2(g)", "rev-vdW-DF2": 1.8, "r²SCAN+rVV10": 1.89, "optB88-vdW": 1.27, "RPBE": 5.21, "range": "3.94 eV, 155% of their mean size (0.62 eV without RPBE)", "signs": "agree"}, "in_rev-vdW-DF2": {"bonded": "Hf to 4 Hf and 1 N; N to 1 Hf (×2)", "bonds_to_the_slab_Å": {"Hf1–N(s)": [2.21], "Hf1–Hf(s)": [3.05, 3.21, 3.21, 3.48], "N6–Hf(s)": [2.29], "N15–Hf(s)": [2.29]}, "own_bonds_Å": {"Hf1–N6": 2.28, "C2–N6": 1.47, "N6–C7": 1.46, "Hf1–N15": 2.28, "C11–N15": 1.47, "N15–C16": 1.47, "Hf1–N24": 2.06, "C20–N24": 1.44, "Hf1–C25": 2.81, "N24–C25": 1.45}, "bader_charge_e": -0.53, "bader_charges_e": {"Hf1": 1.53, "C2": 0.3, "N6": -1.22, "C7": 0.32, "C11": 0.3, "N15": -1.22, "C16": 0.32, "C20": 0.37, "N24": -1.16, "C25": 0.32}, "work_function_eV": {"clean": 2.87, "with_it": 2.97}, "d_band_centre_of_the_bonded_atoms_when_clean_eV": 1.44, "largest_move_of_a_slab_atom_Å": 0.14, "wavenumbers_cm-1": "40 60 68 73 87 92 95 108 149 156 173 176 181 212 228 231 250 254 271 278 278 286 293 297 306 391 403 477 479 491 890 893 911 1026 1026 1047 1059 1061 1062 1099 1100 1109 1110 1114 1168 1196 1197 1238 1363 1363 1384 1386 1388 1389 1406 1406 1409 1419 1420 1422 1431 1432 1441 1444 1444 1463 2744 2745 2772 2786 2788 2816 2835 2839 2851 2888 2889 2902 2903 2958 2984 2984 2994 2995", "poses_and_their_eV_above_it_on_the_structures_mesh": [["Hf to 4 Hf and 1 N; N to 1 Hf (×2)", 0.0], ["Hf to 4 Hf and 1 N; N to 1 Hf (×2)", 0.2], ["Hf to 4 Hf and 1 N; N to 1 Hf (×3)", 0.46]], "structure_Å": "Hf1 0.00 0.00 2.22; C2 -2.12 2.19 2.90; H3 -3.05 2.74 2.63; H4 -1.25 2.77 2.55; H5 -2.08 2.13 4.00; N6 -2.12 0.84 2.29; C7 -3.20 0.06 2.89; H8 -3.14 0.08 4.00; H9 -3.16 -0.98 2.56; H10 -4.20 0.48 2.62; C11 2.93 -0.84 2.90; H12 3.03 0.20 2.55; H13 2.85 -0.83 4.00; H14 3.85 -1.40 2.63; N15 1.74 -1.47 2.29; C16 1.56 -2.79 2.89; H17 1.55 -2.73 4.00; H18 2.40 -3.48 2.63; H19 0.62 -3.25 2.55; C20 1.26 2.09 4.44; H21 2.14 1.83 5.07; H22 0.62 2.75 5.07; H23 1.62 2.69 3.58; N24 0.56 0.93 3.97; C25 0.05 0.09 5.03; H26 0.85 -0.32 5.68; H27 -0.68 0.61 5.68; H28 -0.48 -0.79 4.60; Hf(s) -2.11 0.93 0.00; Hf(s) -1.35 -2.24 -0.07; Hf(s) 1.82 -1.43 0.00; Hf(s) 1.06 1.76 -0.03; N(s) -0.15 -0.24 0.03"}, "run_times": ["a search for a fragment's poses with the learned potential PET-MAD (148 atoms): 2,596 s on 16 vCPUs (Intel Xeon).", "relaxations with a learned potential, and not DFT (148 atoms): 45 s on one shared H100.", "rev-vdW-DF2 relaxation of a slab, 5 runs (120 to 148 atoms): 125 to 1,121 s each on 16 vCPUs (AMD EPYC, Intel Xeon).", "a run of the DFT code that needed more memory, 2 runs (120 to 148 atoms): 423 to 1,107 s each on 16 vCPUs (AMD EPYC, Intel Xeon).", "rev-vdW-DF2 single point on a slab, with a search for lower electronic states, 2 runs (120 to 148 atoms): 668 to 928 s each on 32 vCPUs (AMD EPYC).", "r²SCAN+rVV10 single point on a slab, with a search for lower electronic states, 2 runs (120 to 148 atoms): 899 to 1,004 s each on 16 vCPUs (Intel Xeon).", "optB88-vdW single point on a slab, with a search for lower electronic states, 2 runs (120 to 148 atoms): 219 to 222 s each on 16 vCPUs (AMD EPYC, Intel Xeon).", "RPBE single point on a slab, with a search for lower electronic states, 2 runs (120 to 148 atoms): 162 to 183 s each on 16 vCPUs (AMD EPYC).", "rev-vdW-DF2 single point on a slab, with a search for lower electronic states (120 atoms): 70 s on 16 vCPUs (AMD EPYC).", "rev-vdW-DF2 force constants of an adsorbate by finite differences in the DFT code, 5 runs (148 atoms): 1,342 to 3,266 s each on 16 vCPUs (AMD EPYC, Intel Xeon)."]}